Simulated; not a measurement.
{"formula": "ZrO2", "space_group": "P2_1/c", "property": "point defect", "of": {"defect": "Ru on Zr's site"}, "method": {"name": "DD-RSH-CAM supercell at one k-point, with the atoms relaxed from where r²SCAN left them after a search in PBEsol, and corrected for its size", "program": "VASP 6.6.1, with our DFT code for the band gap and the permittivities, and pydefect 0.10.1 for the correction", "known_error": "Only four levels of V to Ni in semiconductors were checked, which were 0.5 eV from measured ones on average and up to 1.2; those tests had no relaxation in the hybrid and no 4d or 5d guest. This method failed a later check on impurities of many sorts, though it would have passed without the cases in Ge. It missed 6 of 24 measured levels, and we allowed at most a fifth. With each missed one put at a band edge, it was off by 19% of the gap on average, and a guess of mid-gap by 28%. That leaves out 82 more, which it hadn't settled or hadn't been run for. Of the 17 in hosts other than Ge it missed 3, and was off by 14%, against that guess's 25%."}, "notes": ["Charges from +4 to −4 were calculated, in a supercell of 72 atoms whose images lie 9.6 Å apart. There, at one mean-value k-point, away from Γ, VASP relaxed 98 defect structures with PBEsol, and then, with r²SCAN, the best at each charge that the defect held. A relaxation stops, often at its first step in the second functional, once it is predicted to gain under 4 meV more in the first or 8 meV in the second, and that gain is counted. One that runs out of steps may have up to 50 meV left. The size correction (after Kumagai and Oba) uses a static permittivity of 17 to 23 by axis.", "Where Ru has a partly filled d or f shell, its levels are less sure, since its starting structures and spins come from semilocal functionals, and a hybrid too can misplace such a shell.", "Each charge's spin was chosen at a k-point that splits degenerate levels, and in PBEsol unless another came close there, so a higher one may be the true one. Only the nearest neighbours are listed, so longer bonds may be left out.", "The remaining notes are on the crystal's structure and ground state.", "The gap in r²SCAN is typically 20 to 30% too narrow, by our tests."], "caution": "Some of these results are doubtful; see the notes after them.", "values": {"host_band_gap_eV": 6.27, "stable_charges": null, "transition_levels": [{"charges": "+3/+1", "above_valence_band_eV": 0.71, "below_conduction_band_eV": 5.56}, {"charges": "+1/-1", "above_valence_band_eV": null, "below_conduction_band_eV": null}, {"charges": "-1/-2", "above_valence_band_eV": 4.5, "below_conduction_band_eV": 1.77}, {"charges": "-2/-3", "above_valence_band_eV": 5.68, "below_conduction_band_eV": 0.59}, {"charges": "-3/-4", "above_valence_band_eV": 5.82, "below_conduction_band_eV": 0.45}]}, "structure": {"cell": {"a": 5.154, "b": 5.225, "c": 5.332, "beta": 99.41}, "sites": [["Zr", "4e", 0.2239, 0.0422, 0.2903], ["O", "4e", 0.0503, 0.7427, 0.5222], ["O", "4e", 0.4313, 0.1674, 0.6551]], "relaxed_in": "r²SCAN", "starting_structure": "a measured one from the Crystallography Open Database"}, "ground_state": {"method": "r²SCAN", "program": "our DFT code", "energy_above_hull_meV_per_atom": 0, "magnetic_order": "none"}, "notes_on_the_results": {"notes": ["VASP then relaxed the perfect cell and nine of the defect's structures in DD-RSH-CAM, on the same lattice. The perfect cell's atoms moved by up to 0.05 Å, which gained 0.12 eV, and the defect's structures were given the same moves beforehand. The valence-band top is the perfect cell's highest level, moved by r²SCAN's step from its k-point to the true top. The gap of 6.27 eV is DD-RSH-CAM's by our DFT code on r²SCAN's structure, plus the 0.11 eV by which relaxing widened it at the cell's k-point. DD-RSH-CAM's share of exact exchange falls from 100% at short range to 21% at long range, which is the inverse of the crystal's electronic permittivity, and is half way between at 0.3 Å. Where a band edge is made of d levels whose shell isn't full, DD-RSH-CAM's gap can be far too wide: by 1 to 3 eV in the monoxides from MnO to NiO (Liu et al., 2020, J. Phys.: Condens. Matter 32, 015502). In our tests it is 0.7 eV too wide in TiO₂, whose shell is empty, and in LiCoO₂, whose cobalt has no moment, it is 6.5 eV where HSE06 gives 4.2.", "At a charge of 0 it was run only without spin, between two states that have spin. So a lower state there may have been missed, and the level that skips it isn't settled.", "With r²SCAN, VASP also ran the states that are stable or nearly so in a larger supercell, of 144 atoms whose images lie 12.5 Å apart, but at a charge of +3, a carrier that was held in the first cell didn't stay localised there. So they all keep the first cell's energies, of which that state's is less sure than usual.", "As the Fermi level rises through the gap, the defect's charge seems to go from +3 to +1, then −1, then −2, then −3, then −4. (+3/+1) lies 0.71 eV above the valence-band top and 5.56 eV below the conduction-band bottom. It takes more than one electron at once (negative U), and there the charge +2 lies 0.12 eV higher. (+1/−1) isn't settled, and came out 2.72 eV above the valence-band top and 3.55 eV below the conduction-band bottom. It takes more than one electron at once (negative U), and there the charge 0 lies 0.19 eV higher. (−1/−2) lies 4.50 eV above the valence-band top and 1.77 eV below the conduction-band bottom. (−2/−3) lies 5.68 eV above the valence-band top and 0.59 eV below the conduction-band bottom. (−3/−4) lies 5.82 eV above the valence-band top and 0.45 eV below the conduction-band bottom.", "Counting from the valence-band top, the study from r²SCAN's energies, in HSE06's gap of 5.2 eV, has (+4/+3) at 0.05 eV; (+3/+2) at 0.36 eV; (+2/+1) at 0.83 eV; (+1/−1) at 2.52 eV; (−1/−2) at 3.93 eV; (−2/−4) at 4.83 eV. That puts (+4/+3) 5.16 eV, (+3/+2) 4.85 eV, (+2/+1) 4.37 eV, (+1/−1) 2.68 eV, (−1/−2) 1.27 eV and (−2/−4) 0.37 eV below HSE06's conduction-band bottom.", "At a charge of −2, it has 6 O at 2.06 to 2.36 Å, where Zr had 7 O at 2.05 to 2.28 Å (of which 1 O is now 2.90 Å away), and lies 0.3 Å off the site. At a charge of −3, with one unpaired electron and 89% of the atoms' spin on one Ru, it has 4 O at 2.03 to 2.14 Å, where Zr had 7 O at 2.05 to 2.28 Å (of which 3 O are now 3.14 to 3.19 Å away), and lies 0.9 Å off the site. At a charge of −1, with one unpaired electron and 91% of the atoms' spin on one Ru, it has 6 O at 1.99 to 2.24 Å, where Zr had 7 O at 2.05 to 2.28 Å (of which 1 O is now 2.72 Å away). At a charge of −4, it has 4 O at 2.03 to 2.12 Å, where Zr had 7 O at 2.05 to 2.28 Å (of which 3 O are now 3.05 to 3.26 Å away), and lies 1.0 Å off the site. At a charge of +1, with three unpaired electrons and 81% of the atoms' spin on one Ru, it has 6 O at 1.87 to 2.07 Å, where Zr had 7 O at 2.05 to 2.28 Å (of which 1 O is now 2.85 Å away), and lies 0.3 Å off the site.", "The defect's own relaxation in DD-RSH-CAM gained 0.51 eV at +4, 0.48 eV at +3, 0.05 eV at +2, 0.04 eV at +1, 0.01 eV at 0, 0.01 eV at −1, 0.06 eV at −2, 0.16 eV at −3 and 0.13 eV at −4.", "The following capture's numbers are only for information, and aren't settled, since one of its two states isn't counted as stable. At a charge of 0 the defect can capture an electron from the conduction-band bottom, which frees 3.74 eV. The atoms then move, by 3.1 amu^½ Å in mass-weighted distance, and give 1.49 eV to phonons, so the emission peaks at 2.25 eV. Of that relaxation, 0.33 eV is the correction for the cell's size, mostly for the ions' polarisation beyond it. The motion and its forces are only those within the cell. By the forces that set off that motion, the phonons' mean energy is 62 meV, and so the Huang–Rhys factor is 24. That makes the band 0.71 eV wide at half its height in the cold, and 0.78 eV at 300 K. The two states' parabolas cross 0.85 eV up, which is the classical barrier to capture without light. Any error in DD-RSH-CAM's gap passes into these energies. This capture is at the level (0/−1), 2.53 eV above the valence-band top and 3.74 eV below the conduction-band bottom. That isn't among the levels above, since the state at a charge of 0 misses being stable by 0.19 eV where it comes nearest. In that state, it has 7 O at 2.00 to 2.18 Å, where Zr had 7 O at 2.05 to 2.28 Å.", "The charge −3 is stable by only 0.07 eV, which is within this method's error, so it may not be stable at all.", "The functionals r²SCAN and HSE06 agree that this defect can turn positive (a donor level) or negative (an acceptor level), but not on its charges: in r²SCAN it is stable at a charge of +4, +3, +2, +1, −1, −2 and −4; in HSE06 at +3, +2, +1, 0, −1, −2 and −4. A level counts here however deep it is, and needn't dope the crystal. Further charges may be stable in each. The defect has no settled list of charges in DD-RSH-CAM. Of the levels that can be compared, (+3/+2) differs most: r²SCAN and HSE06 put it 7% and 0% of the way up their gaps, and differ by 7% of the gap. Levels that aren't settled in DD-RSH-CAM are left out of this comparison, and the functionals may differ more on those. These results aren't independent: each hybrid starts from r²SCAN's structures and spins and tries no other charge, and r²SCAN takes HSE06's band edges.", "Across a series of dopants on Zr's site in this crystal, r²SCAN, HSE06 and DD-RSH-CAM mostly agree on the trend of the levels that all three give as values. Among 13 dopants, 30 pairs of those levels have the same charges and lie at least 5% of the gap apart in some functional, and all three put 29 of these pairs in the same order. That leaves out any level that one of them doesn't settle, on which they may agree less. On whether a dopant can turn positive, negative, both or neither anywhere in the gap, they agree for 10 of the 10 whose stable charges all three give."]}, "run_times": {"this_property": ["Our DFT code, r²SCAN DFPT permittivity and Born charges with their ground state (12 atoms, 72 k-points, further k-points of its own for the field's response): 9 s on 16 vCPUs (Intel Xeon).", "Our DFT code, RPA@r²SCAN dielectric matrix at one q-point with its ground state (12 atoms, 4 k-points, 1,272 empty bands, 150 eV screening cutoff): 15 s on 16 vCPUs (AMD EPYC).", "Our DFT code, DD-RSH-CAM single point (12 atoms, 40 k-points): 30 s on 16 vCPUs (Intel Xeon).", "Our DFT code, DD-RSH-CAM's screened stand-in single point with band energies (12 atoms, 40 k-points, bands at 5 k-points): 45 s on 16 vCPUs (AMD EPYC).", "Our DFT code, r²SCAN single point (12 atoms, 72 k-points): 8 s on 4 vCPUs (AMD EPYC).", "Our DFT code, HSE06 single point with band energies (12 atoms, 40 k-points, bands at 5 k-points): 29 s on 16 vCPUs (AMD EPYC).", "Our DFT code, r²SCAN single point with band energies (12 atoms, 126 k-points, bands at 4 k-points): 7 s on 4 vCPUs (AMD EPYC).", "Our DFT code, r²SCAN DFPT Γ-point phonons, permittivity and Born charges with their ground state (12 atoms, 72 k-points, further k-points of its own for the field's response): 28 s on 16 vCPUs (Intel Xeon).", "pydefect, finite-size charge corrections, 103 runs: 2 to 3 s each on 4 vCPUs, summing to 4.1 min.", "Its runs, timed or not, include those on the perfect crystal, and the semilocal search for the defect's structures."]}}